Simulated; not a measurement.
{"formula": "Rb3Pt2O4", "space_group": "Cmcm", "property": "magnetic ground state among collinear orders", "method": {"name": "r²SCAN", "program": "dft", "known_error": "On insulators without a U in our tests, it told rightly whether a magnet has a net moment or is an antiferromagnet in 124 of 135, missed measured ordered moments by 0.4 μB on average, and gave an order to 9 of 22 that really have none. Its competing phases and elements may have used any of our builds. Put on one zero, their energies agreed within 0.13 meV per atom in nine of ten, but about one magnetic run in fifty ended in another state."}, "notes": ["The moments are spins alone, and a site's is that within a sphere whose radius is about 0.4 of its atom's shortest bond.", "A label such as Pt1 counts that element's sites, in the structure's order.", "The values with spin–orbit coupling rest on a further run, with no atom moved and the spins started along c. All the others leave it out.", "The ground state's two gaps alone don't show whether spin–orbit coupling has inverted the bands.", "With spin–orbit coupling a gap in r²SCAN is usually too narrow, unless the bands are inverted, so it needn't be nearer the real one than the gap without."], "caution": "Some of these results are doubtful; see the notes after them.", "structure": {"cell": {"a": 6.24, "b": 9.782, "c": 11.692}, "sites": [["Rb", "4c", 0, 0.2827, 0.25], ["Rb", "8f", 0, 0.3516, 0.5707], ["Pt", "4a", 0, 0, 0], ["Pt", "4c", 0, 0.9245, 0.25], ["O", "16h", 0.2023, 0.0785, 0.6153]], "relaxed_in": "r²SCAN", "starting_structure": "a calculated one from the Open Quantum Materials Database"}, "values": {"magnetic_order": "antiferromagnetic", "kind_of_order_is_decided_in_this_method": true, "net_moment_μB_per_formula_unit": 0.0, "site_moments_μB": {"Pt1": [0.2, -0.2], "O": [0.08, -0.08]}, "with_spin_orbit": {"sizes_of_spin_moments_μB": {"Pt": {"from": 0.0, "to": 0.19}}}, "without_it_on_the_same_k_points": {"sizes_of_spin_moments_μB": {"Pt": {"from": 0.0, "to": 0.2}}}, "list_of_orders": [{"order": "the ground state's order (spins opposed in 1/3 of the Pt1–Pt1 pairs at 5.81 Å)", "energy_meV_per_magnetic_atom": -3.4}, {"order": "spins opposed in all of the Pt1–Pt1 pairs at 5.81 Å", "energy_meV_per_magnetic_atom": -3.4}, {"order": "spins opposed in 2/3 of the Pt1–Pt1 pairs at 5.81 Å", "energy_meV_per_magnetic_atom": -3.3}, {"order": "parallel spins (0.2 μB on Pt)", "energy_meV_per_magnetic_atom": 0}]}, "ground_state": {"method": "r²SCAN", "program": "dft", "energy_above_hull_meV_per_atom": 0}, "notes_on_the_results": {"notes": ["By their coarse meshes of k-points, the list's energies can be several meV off.", "Spins are parallel out to 5.80 Å, and opposed in all of the Pt1–Pt1 pairs at 5.85 Å and in none at 6.24 Å. The spins form alternating (001) layers, 5.8 Å apart.", "This is the lowest state found from 12 collinear starts. The list's distances and energies, per magnetic atom, are from rougher runs with fewer k-points, on the structure relaxed from parallel spins. With the two compared states relaxed and with the full k-points, this state lies 4.5 meV per magnetic atom below parallel spins. The list leaves out further states, from +0.3 up. The atoms that count as magnetic here are half of the Pt.", "In r²SCAN, a gap as narrow as this crystal's is often half the real one, or less."]}}